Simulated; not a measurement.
{"fragment": "RhCl(CO)2", "formula": "RhC2O2Cl", "covered_by": "O*, 10 in the cell, or 9.9 a nm²", "face": "Rh(111)", "about": "Part of a network of reactions for the thermal atomic layer deposition of Rh on itself. The slab was cut from the crystal at rev-vdW-DF2's lattice (a = 3.811 Å), and is 6.6 Å thick, with its lowest 50% of atoms held. In rev-vdW-DF2's tests of this slab with Cl, CO and an adatom, a finer k-mesh than the energies' moved an energy of adsorption by up to 0.01 eV (0.6%), a wider cell (where the site was the same) by 0.04 eV (2.1%), and more held layers by 0.06 eV (3.0%), where the percentages are of those energies' mean size. The clean slab has no moment in rev-vdW-DF2, but r²SCAN+rVV10 has a magnetic state that is 3 meV an atom lower, which isn't used.", "method": "Plane-wave PAW DFT in our DFT code. rev-vdW-DF2 made the structures and vibrations, from starts that learned potentials proposed, and r²SCAN+rVV10, optB88-vdW and RPBE are single points on those structures. optB88-vdW is close kin to rev-vdW-DF2, so their agreement shows little. RPBE has no dispersion, so it binds large fragments too weakly, to the slab and to each other. A star marks what is adsorbed. Energies are electronic, with no zero-point energy unless they say so. PET-MAD ran with D3 dispersion. The slab is Rh64, with its lowest 32 atoms held, in a cell of 1.01 nm² by 25 Å, with a dipole correction. Its k-mesh is 2×2 shifted for structures and 3×3 shifted for energies, which are extrapolated from a Gaussian smearing of 0.2 eV. Each energy had a search for lower electronic states. rev-vdW-DF2's also tested for a magnet, and the other methods have spin only where it found one. In a bond or a structure the slab's atoms are marked (s) and the layer's (l), and z is from the slab's highest atom under the layer alone. Atoms count as bonded within 1.22 times the sum of their covalent radii plus 0.1 Å, and hollows of different stacking aren't told apart. Wavenumbers are with the slab held still, so by the reduced mass the stretch of a bond to one of its atoms is too low, by up to about half where that atom is much the lighter. The layer is held still too, so the stretch of a heavy atom's bond to one of its light atoms can be several times too low. The layer's copies are spectators, and whatever the equation names is added to them. Every structure has that same count, which stay whole on the slab but are arranged anew, and its energy is taken against the layer alone, as its own search arranged it, which needn't be the lowest way. What is added can squeeze the spectators into the rest of a small cell, which can cost more than on a wide face at this coverage. Only a metal atom that is added, bare or in a complex, may bond to spectators, and not if one of its ligands is their like. Any other bond to one counts as another species, and so as another step. Whether such a layer would form, or last at a process's temperature, isn't tested here.", "the_layer_alone_in_rev-vdW-DF2": {"copies_by_their_bonds": {"O to 3 Rh": 10}}, "known_errors": ["Against 9 binding energies of H, O and small molecules on Ru, Rh and Ir, derived from measurements, the mean absolute error was 0.33 eV (29% of the mean size) in rev-vdW-DF2, 0.49 (43%) in r²SCAN+rVV10, 0.33 (29%) in optB88-vdW and 0.29 (25%) in RPBE. In rev-vdW-DF2, all of them were too strong. RPBE's error is mostly that of NH₃ and two alkanes, which it binds too weakly or not at all. In rev-vdW-DF2, 7 differences between them of over 0.2 eV (0.61 on average) were 25% off, and 100% had the right sign. So rev-vdW-DF2 missed our pass mark (0.2 eV and 25%, with differences under 50% off and 85% right in sign). Trends between faces are barely tested. No measured case had a halogen, a precursor or a large ligand, or was on Mo or a compound.", "In all 26 whole reactions that were checked against tabulated enthalpies (of metal halides, carbonyls and RuO₄), all four methods put the way from the gaseous precursor to the film too far uphill, by a mean 1.6 to 1.9 eV a molecule (47% to 57% of the mean size). Their spread doesn't show this error, and how it's shared among the steps is unknown.", "That check is of clean faces. Among spectators only two values were checked, water's binding among O on Ru and CO's barrier to burning among O on Rh (with 0.44 of a layer, against the measured 0.5), and the mean absolute error was 0.18 eV (20% of the mean size) in rev-vdW-DF2, 0.33 (37%) in r²SCAN+rVV10, 0.18 (21%) in optB88-vdW and 0.27 (30%) in RPBE. These are too few for a pass.", "A lower arrangement may exist. A fragment that is no step's reactant has seldom had such a start.", "Of 161 random states and tops on covered faces, a search twice as long from another seed found one lower by over 0.1 eV for 29 (18%), by 1.12 eV at most, and only a higher one for 25. It found one for 1 of the 2 that had none.", "In 14 random cases with no spin in the narrower cells, VASP's r²SCAN+rVV10 gave the saddles' heights over their two ends within 0.008 eV of this program's on average (1.0% of their mean size), and 0.04 eV at worst."], "search": "The learned potential PET-MAD relaxed 56 starts, and then 40 changes to the lowest. The starts brought the free molecule down onto the layer or into a hole in it, or took its poses from the clean face, so a lower form may lie behind a barrier. Another learned potential relaxed the lowest again. DFT relaxed 6 of the proposed structures.", "reaction": "RhCl(CO)2(g) → RhCl(CO)2*", "its_energy_eV": {"covered": {"rev-vdW-DF2": -1.95, "r²SCAN+rVV10": -2.37, "optB88-vdW": -2.07, "RPBE": -0.43, "range": "1.94 eV, 114% of their mean size (0.42 eV without RPBE)", "signs": "agree"}, "clean": {"rev-vdW-DF2": -3.58, "r²SCAN+rVV10": -4.14, "optB88-vdW": -3.53, "RPBE": -1.92}}, "rise_from_the_clean_face_eV": {"rev-vdW-DF2": 1.63, "r²SCAN+rVV10": 1.77, "optB88-vdW": 1.46, "RPBE": 1.49, "range": "0.31 eV, 20% of their mean size (0.31 eV without RPBE)", "signs": "agree"}, "entrance": "PET-MAD pressed the molecule through the layer onto the slab and lifted it off in several ways, and DFT relaxed only the highest point of the lowest one or two, with the height of its centre held and springs that keep its bonds from stretching far, which can raise it. A point whose layer then moved by over 0.8 Å is passed over, so the easiest way in may be lower. It lay 2.5 Å from the slab, and at -0.57 eV against the free molecule in rev-vdW-DF2. So no clear barrier over the gas was seen, but the potential may hide one further in. In rev-vdW-DF2 it takes 1.8 eV/Å to hold it there, so it's on a steep slope, and the top lies elsewhere.", "in_rev-vdW-DF2": {"bonded": "Rh to 1 Rh; Cl to 1 Rh; Rh to a spectator's O", "bonded_on_the_clean_face": "Rh to 3 Rh; C to 1 Rh (×2); Cl to 2 Rh", "bonds_to_the_slab_Å": {"Rh1–Rh(s)": [2.85], "Cl6–Rh(s)": [2.38]}, "own_bonds_Å": {"Rh1–C2": 1.85, "C2–O3": 1.15, "Rh1–C4": 1.87, "C4–O5": 1.15, "Rh1–Cl6": 2.37}, "bader_charge_e": 0.28, "bader_charges_e": {"Rh1": 0.68, "C2": 1.05, "O3": -1.07, "C4": 1.05, "O5": -1.06, "Cl6": -0.37}, "work_function_eV": {"the_layer_alone": 6.58, "with_it": 5.9}, "wavenumbers_cm-1": "36 43 59 91 101 110 124 150 224 284 417 428 466 479 490 583 2029 2079", "to_the_nearest_spectators_Å": ["Rh1–O(l) 2.07", "C4–O(l) 2.83", "O5–O(l) 3.12"], "structure_Å": "Rh1 0.00 0.00 2.64; C2 1.13 0.97 3.74; O3 1.84 1.60 4.39; C4 0.88 -1.54 3.22; O5 1.44 -2.42 3.71; Cl6 -1.21 2.00 2.21; Rh(s) 0.19 -0.23 -0.19; Rh(s) -1.14 2.11 -0.17; O(l) -1.18 -0.92 1.20; O(l) 0.14 -3.26 1.10; O(l) 2.88 -3.38 1.11"}, "run_times": ["a search for a fragment's layers with the learned potential PET-MAD (84 atoms): 712 s on 16 vCPUs (AMD EPYC).", "anneals by molecular dynamics, and relaxations with a learned potential, and not DFT (74 atoms): 93 s on one shared H100.", "relaxations with a learned potential, and not DFT, 2 runs (74 to 80 atoms): 1 to 2 s each on one shared H100.", "rev-vdW-DF2 relaxation of a slab in our DFT code, 11 runs (74 to 80 atoms): 32 to 847 s each on 16 vCPUs (AMD EPYC, Intel Xeon).", "rev-vdW-DF2 single point on a slab in our DFT code, with a search for lower electronic states, 8 runs (74 to 80 atoms): 20 to 816 s each on 16 vCPUs (AMD EPYC, Intel Xeon).", "a search for a fragment's poses with the learned potential PET-MAD (70 atoms): 605 s on 16 vCPUs (AMD EPYC).", "a search for a fragment's poses among spectators with the learned potential PET-MAD (80 atoms): 757 s on 16 vCPUs (Intel Xeon).", "r²SCAN+rVV10 single point on a slab in our DFT code, with a search for lower electronic states, 4 runs (74 to 80 atoms): 129 to 549 s each on 16 vCPUs (AMD EPYC, Intel Xeon).", "optB88-vdW single point on a slab in our DFT code, with a search for lower electronic states, 4 runs (74 to 80 atoms): 47 to 63 s each on 16 vCPUs (AMD EPYC, Intel Xeon).", "RPBE single point on a slab in our DFT code, with a search for lower electronic states, 4 runs (74 to 80 atoms): 31 to 136 s each on 16 vCPUs (AMD EPYC, Intel Xeon).", "rev-vdW-DF2 force constants of an adsorbate by finite differences in our DFT code (80 atoms): 2,172 s on 16 vCPUs (Intel Xeon).", "rev-vdW-DF2 relaxation with a molecule's height held in our DFT code, with the learned potential PET-MAD choosing the steps (80 atoms): 170 s on 16 vCPUs (Intel Xeon)."]}